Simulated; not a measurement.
{"formula": "Ag2Ga5", "space_group": "C2/m", "property": "orbital make-up of the electronic states", "method": {"name": "r²SCAN, with Löwdin's projections of the states", "program": "our DFT code", "known_error": "In our tests on 61 crystals, our DFT code and VASP agreed within 0.05 eV on a centre and 1 point on a share nine times in ten, but another choice of orbitals often changes a share by 10 to 60% of itself, and typically moves a centre by 0.1 eV, or by 0.3 for an early metal's d and 0.7 for a metal's p."}, "notes": ["Our DFT code projects the states on free atoms' orbitals, made orthogonal by Löwdin's method, and our own script averages over energy, so counts and shares are approximate.", "A shell's centre is the mean energy of the middle 80% of its filled states, over all its element's atoms, and its marks are the means around their 10% and 90% points. Its count includes its share of the bonds, so a formally empty shell has one too.", "Energies are from the Fermi level, and states are counted down to −12 eV, or −17 for Ga 4s and Ga 4p. A shell may have gaps between its marks, so its centre is a mean and needn't be a level. Weight in a distant band can pull a mark far out, and the centre too.", "Densities of states are of both spins, and are converged to about 5%, except beside narrow peaks and in dips. Those at the Fermi level are averaged over about 0.1 eV, so beside a steep edge they take in its tail.", "The rest of the states lies in shells that aren't named, such as most elements' outer s, or in no orbital, as between the atoms. Most metals' empty p shells aren't projected on, so their neighbours' counts and shares take in part of that weight."], "structure": {"cell": {"a": 8.748, "b": 3.946, "c": 7.192, "beta": 86.58}, "sites": [["Ag", "4i", 0.4358, 0, 0.3], ["Ga", "2a", 0, 0, 0], ["Ga", "4i", 0.1444, 0, 0.4244], ["Ga", "4i", 0.2843, 0, 0.8625]], "relaxed_in": "r²SCAN", "starting_structure": "a calculated one from the Alexandria database"}, "values": {"filled_shells": {"Ag 4d": {"electrons_per_atom": 9.7, "centre_eV": -5.5, "lower_mark_eV": -6.5, "upper_mark_eV": -4.2}, "Ga 4s": {"electrons_per_atom": 1.2, "centre_eV": -5.95, "lower_mark_eV": -9.9, "upper_mark_eV": -1.2}, "Ga 4p": {"electrons_per_atom": 2.0, "centre_eV": -4.17, "lower_mark_eV": -8.8, "upper_mark_eV": -0.8}}, "states_at_the_fermi_level_per_eV_per_atom": 0.33, "mean_states_per_eV_per_atom_in_ranges_from_the_fermi_level": {"−1.5 to 0 eV": 0.31, "−0.3 to 0 eV": 0.32, "0 to 0.3 eV": 0.35, "0 to 1.5 eV": 0.34}, "shares_at_the_fermi_level_percent": {"Ga 4p": 59, "Ga 4s": 26, "Ag 4d": 6, "the rest": 8}, "states_at_the_fermi_level_per_eV_per_atom_of_its_element": {"Ag 4d": 0.069, "Ga 4s": 0.12, "Ga 4p": 0.27}}, "ground_state": {"method": "r²SCAN", "program": "our DFT code", "energy_above_hull_meV_per_atom": 114, "magnetic_order": "none"}, "notes_on_the_results": {"notes": ["Within 1.5 eV of the Fermi level the density of states, per eV and atom and averaged over about 0.1 eV, is highest (0.37) at +0.95 eV. Within 1.5 eV of the Fermi level it is lowest (0.29) at −0.60 eV."]}, "run_times": {"this_property": ["Our DFT code, r²SCAN single point with density of states (7 atoms, 500 k-points, 2,916-point k-mesh for the density of states): 29 s on 16 vCPUs (AMD EPYC)."]}}